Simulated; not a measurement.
{"formula": "MgPtZn", "space_group": "Amm2", "property": "plasma frequency and Fermi velocity", "method": {"name": "r²SCAN", "program": "The DFT code and BoltzTraP2 26.3.1", "known_error": "In our tests on 28 metals, its plasma frequencies missed the measured ones by 13% in the median and were mostly too high, most of all in the magnets Fe and FeSn, at 1.7 and 2.6 times the measured."}, "notes": ["BoltzTraP2 interpolated the bands from 369 irreducible k-points. The sums over the Fermi surface are at 300 K, without spin–orbit coupling. The plasma frequency is Drude's, unscreened. All electrons are taken to have one mean free path λ, which isn't calculated. Correlations that make electrons heavier are left out."], "structure": {"cell": {"a": 4.07, "b": 3.627, "c": 12.377}, "sites": [["Mg", "2a", 0, 0, 0], ["Mg", "2b", 0.5, 0, 0.1826], ["Pt", "2a", 0, 0, 0.33], ["Pt", "2b", 0.5, 0, 0.5193], ["Zn", "2a", 0, 0, 0.6732], ["Zn", "2b", 0.5, 0, 0.8563]], "relaxed_in": "r²SCAN", "starting_structure": "a calculated one from the Open Quantum Materials Database"}, "values": {"plasma_frequency_eV": 5.88, "rms_fermi_velocity_1e5_m_per_s": 9.19, "resistivity_times_mean_free_path_1e-16_ohm_m2": 13.5, "lowest_plasma_frequency_eV": 5.03, "highest_plasma_frequency_eV": 6.88, "resistivity_times_mean_free_path_along_best_axis_1e-16_ohm_m2": 10.1, "resistivity_times_mean_free_path_along_worst_axis_1e-16_ohm_m2": 17.5}, "ground_state": {"method": "r²SCAN", "program": "dft", "energy_above_hull_meV_per_atom": 49, "magnetic_order": "none"}, "notes_on_the_results": {"notes": ["The plasma frequency is 6.88 eV along b, 5.57 along a and 5.03 along c, with a root mean square of 5.88. On their own k-mesh, these sums have 0.24 states per eV and atom at the Fermi level.", "The resistivity times λ is 10.1 × 10⁻¹⁶ Ω m² along b, 15.1 along a and 17.5 along c, with a harmonic mean of 13.5.", "The remaining notes are on the crystal's structure and ground state.", "The crystal lies 49 meV per atom above another structure of this formula, one built by analogy with a form of MgCoZn, in space group Imma."]}, "run_times": {"this_property": ["r²SCAN single point with band energies, 2 runs (6 atoms, 480 k-points): 46 s (bands at 156 k-points) and 71 s (bands at 320 k-points) on 4 vCPUs (Intel Xeon).", "r²SCAN single point with band energies (6 atoms, 480 k-points, bands at 369 k-points): 12 s on 16 vCPUs (Intel Xeon).", "BoltzTraP2, band interpolation and Boltzmann transport, 2 runs (6 atoms, 4 bands): 8 s (156 irreducible k-points) and 10 s (369 irreducible k-points) on 4 vCPUs (AMD EPYC).", "Together these used 12 vCPU-minutes."]}}